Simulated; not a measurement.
{"material": "Sc₃In on InGaAs₂(001)", "family": "metallic compounds on III–V and II–VI semiconductors", "design": {"semiconductor": "InGaAs2", "face": "(001)", "contact": "Sc3In"}, "name": "Sc₃In on InGaAs₂(001)", "semiconductor": "InGaAs2", "semiconductor_face": "(001)", "contact": "Sc3In", "contact_structure": "relaxed from COD 2310365", "contact_space_group": "P6_3/mmc", "spin": "none, so any magnetic order is left out", "terminating_element": null, "segregated_element": null, "method": "Periodic cells of alternating semiconductor and contact, each with two interfaces and its own orientation of the contact, which takes the strain. The learned potential PET-MAD chose each cell's endings and arrangement. Our DFT code then relaxed all but the semiconductor's middle in r²SCAN (with that build's own PAW datasets, at 480 eV). That build's own runs of the bulk crystals set its energies and levels against tables of the crystals' lattices, energies of formation and HSE06 band edges. Those tables and the comparison with measurements were made beforehand, with older builds of our DFT code. A barrier joins r²SCAN's Fermi level to the bulk's HSE06 band edges through the electrostatic potential in that middle, with spin–orbit coupling in the valence edge. It and the interface energy are means of the cell's two interfaces. The interface energy is against the bulk semiconductor and the strained contact, whose strain energy is the learned potential's, at the chemical potentials given, which are in the middle of any range that is left free, and against the pure element for any added atoms. That with no reservoir has each cell at the potentials that favour it least, of those that the two crystals allow with the difference between the two mixed elements held as given. A relaxation has settled once its forces are under 0.12 eV/Å and the next step promises under 0.03 eV, or once they are under 0.35 eV/Å and two steps have gained under 0.03 eV.", "check_against_measurements": {"summary": "This method failed its comparison with measurements on such contacts. Against 47 published barriers of cleanly laid contacts on III–V crystals, nearly all pure metals and two on an antimony-covered face, it was 0.30 eV off (root mean square), and 0.19 eV too low on average. The difference between two contacts on one crystal was 0.22 eV off, which is worse than the 0.17 eV of predicting none, though the difference between two semiconductors under one metal did beat that. These compounds, the ordered alloys and interface energies are unchecked. So these values are this method's, and aren't known to be a real contact's.", "properties": {}}, "notes": ["arsenic's chemical potential is against its layers as r²SCAN relaxed them, which lie much further apart than in grey arsenic", "every interface is clean and at 0 K; the search lets the outer 3 to 4 Å of each crystal mix, which for a reactive metal can take up most or all of the contact, as that may be only 11 Å thick", "the search is short and can miss the lowest arrangement, and the barriers have no image lowering or band bending", "the k-mesh is shifted to leave out the zone's centre, so states at a band's very edge aren't sampled; a negative barrier means that the Fermi level lies in the band, and its size is rough", "VASP supplied the band edges' small steps from the k-mesh to the true extrema, and the spin–orbit shift", "the two mixed elements' chemical potentials differ as the energies of formation of InAs and GaAs do, or as nearly as the contact allows", "InGaAs₂ is an ordered crystal, which stands for the alloy with equal parts"], "caution": "Some of these results are doubtful; see the notes after them.", "electron_barrier_eV": -0.57, "hole_barrier_eV": 1.09, "hse06_band_gap_eV": 0.52, "interface_energy_J_per_m2": null, "interface_energy_with_no_reservoir_J_per_m2": null, "values_are": "means over the cells", "cells_without_a_result": 0, "barrier_standard_error_eV": 0.42, "barrier_standard_error_is": "from the difference between a cell's two interfaces", "chemical_potentials_against_the_elements_eV": {"In": -0.36, "Ga": -0.49, "As": -0.36, "Sc": -0.36}, "cells": [{"contact_face": "(11-21)", "contact_strains_percent": [5.4, -3.6], "area_angstrom2": 69.0, "formula": "As37Ga16In24Sc32", "electron_barrier_eV": -0.57, "hole_barrier_eV": 1.09, "interface_energy_J_per_m2": null, "rough_electron_barriers_at_the_semiconductors_upper_and_lower_faces_from_the_field_in_its_middle_eV": [-0.15, -0.99], "depth_of_the_deepest_atom_whose_bonding_differs_from_the_bulks_angstrom": 5.9, "k_mesh": [4, 4, 1], "largest_force_eV_per_angstrom": 0.089, "relaxation_settled": true, "thickest_mixed_layer_angstrom": 6.3, "contact_atoms": 40, "contact_atoms_over_3.6_angstrom_from_the_semiconductors": 12, "structure_from_the_learned_potential": {"lattice_angstrom": [[8.308, -0.0, 0.0], [-0.0, 8.308, 0.0], [3.836, -1.294, 38.032]], "species": ["In", "Sc", "Sc", "Sc", "In", "As", "Sc", "Sc", "Sc", "As", "As", "In", "Sc", "Sc", "As", "In", "In", "In", "Sc", "Sc", "As", "As", "As", "As", "Sc", "Ga", "Ga", "Ga", "Ga", "As", "As", "As", "As", "In", "In", "In", "In", "As", "As", "As", "As", "Ga", "Ga", "Ga", "Ga", "As", "As", "As", "As", "In", "In", "In", "In", "As", "As", "As", "As", "Ga", "Ga", "Ga", "Ga", "As", "As", "As", "As", "In", "In", "In", "In", "As", "As", "As", "As", "Ga", "Ga", "Ga", "Ga", "Sc", "Sc", "Sc", "As", "As", "As", "Sc", "Sc", "Sc", "As", "Sc", "As", "Sc", "Sc", "In", "In", "In", "Sc", "Sc", "Sc", "In", "Sc", "Sc", "Sc", "In", "Sc", "Sc", "Sc", "In", "Sc", "Sc", "Sc"], "cartesian_positions_angstrom": [[3.504, 6.099, -16.041], [6.025, 7.354, -15.236], [-0.321, 1.746, -15.669], [2.506, 3.272, -15.761], [5.126, 1.877, -14.578], [0.125, 7.691, -14.343], [6.985, 4.305, -14.025], [2.558, 0.459, -14.195], [1.754, 5.656, -13.288], [1.157, 2.949, -13.507], [4.477, 5.789, -13.524], [4.929, -0.013, -12.234], [-0.596, 1.26, -12.292], [3.472, 2.738, -11.683], [6.084, 3.425, -11.702], [7.416, 6.165, -11.658], [2.042, -0.343, -11.277], [2.042, 5.123, -10.216], [6.169, 7.939, -9.484], [6.789, 3.312, -9.229], [4.363, 1.988, -8.906], [8.465, 1.12, -9.598], [4.252, 6.155, -8.915], [8.114, 5.791, -8.778], [1.883, 2.22, -7.997], [-0.072, -0.403, -7.474], [8.32, 3.942, -7.104], [4.106, -0.165, -7.401], [4.336, 4.206, -7.423], [6.207, 8.286, -6.011], [6.235, 4.142, -5.853], [1.99, 0.014, -6.099], [2.242, 4.157, -5.968], [6.231, 6.231, -4.323], [6.231, 2.077, -4.323], [2.077, 6.231, -4.323], [2.077, 2.077, -4.323], [-0.0, 6.231, -2.726], [8.308, 2.077, -2.726], [4.154, 6.231, -2.726], [4.154, 2.077, -2.726], [0.0, 0.0, -1.363], [8.308, 4.154, -1.363], [4.154, -0.0, -1.363], [4.154, 4.154, -1.363], [6.231, 8.308, 0.0], [6.231, 4.154, 0.0], [2.077, -0.0, 0.0], [2.077, 4.154, 0.0], [6.231, 6.231, 1.597], [6.231, 2.077, 1.597], [2.077, 6.231, 1.597], [2.077, 2.077, 1.597], [-0.0, 6.231, 3.195], [8.308, 2.077, 3.195], [4.154, 6.231, 3.195], [4.154, 2.077, 3.195], [0.0, 0.0, 4.557], [8.308, 4.154, 4.557], [4.154, -0.0, 4.557], [4.154, 4.154, 4.557], [6.237, 8.381, 5.954], [6.224, 4.159, 5.941], [2.072, -0.063, 5.934], [2.081, 4.136, 5.916], [2.078, 2.04, 7.464], [6.214, 6.274, 7.471], [6.246, 2.136, 7.608], [1.955, 6.171, 7.556], [4.12, 6.32, 9.1], [4.123, 2.069, 9.215], [0.096, 2.05, 9.162], [8.164, 6.024, 9.219], [3.49, 4.242, 10.283], [0.529, 8.192, 10.215], [2.998, -0.063, 10.539], [0.941, 3.777, 10.746], [4.823, 1.609, 11.812], [4.881, 6.685, 11.715], [7.793, 5.788, 11.958], [7.164, 0.159, 12.19], [2.2, 2.124, 12.545], [5.485, 4.15, 12.5], [2.467, 4.72, 12.924], [1.702, 7.94, 13.099], [7.935, 2.711, 13.302], [4.255, 7.594, 14.107], [3.656, 2.063, 14.744], [0.018, 5.388, 14.557], [6.767, 8.168, 14.925], [5.49, 5.115, 15.076], [1.031, 0.982, 15.762], [2.661, 4.602, 15.93], [5.393, 2.272, 17.012], [8.108, 3.581, 16.702], [0.77, 6.599, 16.989], [3.759, 7.757, 16.706], [6.39, 6.429, 18.174], [7.825, 0.865, 18.265], [2.436, 2.13, 18.087], [3.87, 4.979, 18.402], [2.263, 7.625, 19.629], [4.979, 0.671, 19.568], [6.451, 3.541, 19.498], [1.017, 4.864, 19.648], [3.612, 3.244, 20.869], [4.753, 6.076, 21.155], [7.683, 7.561, 20.822], [0.911, 2.075, 20.966]]}, "structure_relaxed_in_r2scan": {"lattice_angstrom": [[8.308, 0.0, 0.0], [0.0, 8.308, 0.0], [3.864, -1.323, 38.017]], "species": ["In", "Sc", "Sc", "Sc", "In", "As", "Sc", "Sc", "Sc", "As", "As", "In", "Sc", "Sc", "As", "In", "In", "In", "Sc", "Sc", "As", "As", "As", "As", "Sc", "Ga", "Ga", "Ga", "Ga", "As", "As", "As", "As", "In", "In", "In", "In", "As", "As", "As", "As", "Ga", "Ga", "Ga", "Ga", "As", "As", "As", "As", "In", "In", "In", "In", "As", "As", "As", "As", "Ga", "Ga", "Ga", "Ga", "As", "As", "As", "As", "In", "In", "In", "In", "As", "As", "As", "As", "Ga", "Ga", "Ga", "Ga", "Sc", "Sc", "Sc", "As", "As", "As", "Sc", "Sc", "Sc", "As", "Sc", "As", "Sc", "Sc", "In", "In", "In", "Sc", "Sc", "Sc", "In", "Sc", "Sc", "Sc", "In", "Sc", "Sc", "Sc", "In", "Sc", "Sc", "Sc"], "cartesian_positions_angstrom": [[3.473, 6.122, -16.061], [5.988, 7.438, -15.283], [-0.303, 1.778, -15.644], [2.546, 3.264, -15.76], [5.122, 1.917, -14.549], [0.102, 7.655, -14.315], [6.923, 4.369, -14.051], [2.536, 0.439, -14.185], [1.767, 5.631, -13.28], [1.152, 2.957, -13.507], [4.44, 5.906, -13.554], [4.913, 0.005, -12.193], [-0.656, 1.27, -12.334], [3.497, 2.71, -11.682], [6.106, 3.477, -11.698], [7.445, 6.182, -11.67], [2.033, -0.3, -11.297], [2.05, 5.138, -10.235], [6.15, 7.874, -9.529], [6.864, 3.239, -9.264], [4.408, 2.013, -8.877], [8.495, 1.086, -9.679], [4.21, 6.134, -8.845], [8.097, 5.802, -8.794], [1.885, 2.166, -8.05], [-0.092, -0.399, -7.514], [8.389, 3.99, -7.118], [4.124, -0.154, -7.36], [4.366, 4.184, -7.376], [6.211, 8.288, -5.976], [6.303, 4.141, -5.836], [1.972, 0.018, -6.086], [2.279, 4.154, -5.932], [6.231, 6.231, -4.323], [6.231, 2.077, -4.323], [2.077, 6.231, -4.323], [2.077, 2.077, -4.323], [0.0, 6.231, -2.726], [8.308, 2.077, -2.726], [4.154, 6.231, -2.726], [4.154, 2.077, -2.726], [0.0, 0.0, -1.363], [8.308, 4.154, -1.363], [4.154, 0.0, -1.363], [4.154, 4.154, -1.363], [6.231, 8.308, 0.0], [6.231, 4.154, 0.0], [2.077, 0.0, 0.0], [2.077, 4.154, 0.0], [6.231, 6.231, 1.597], [6.231, 2.077, 1.597], [2.077, 6.231, 1.597], [2.077, 2.077, 1.597], [0.0, 6.231, 3.195], [8.308, 2.077, 3.195], [4.154, 6.231, 3.195], [4.154, 2.077, 3.195], [0.0, 0.0, 4.557], [8.308, 4.154, 4.557], [4.154, 0.0, 4.557], [4.154, 4.154, 4.557], [6.234, 8.396, 5.926], [6.22, 4.173, 5.919], [2.072, -0.083, 5.921], [2.083, 4.13, 5.906], [2.082, 2.022, 7.47], [6.2, 6.293, 7.477], [6.227, 2.153, 7.614], [1.946, 6.15, 7.588], [4.108, 6.321, 9.09], [4.109, 2.067, 9.194], [0.081, 2.077, 9.125], [8.153, 6.035, 9.197], [3.447, 4.251, 10.304], [0.471, 8.216, 10.227], [2.935, -0.128, 10.59], [0.907, 3.795, 10.736], [4.811, 1.628, 11.793], [4.858, 6.65, 11.73], [7.75, 5.755, 12.003], [7.149, 0.153, 12.206], [2.214, 2.111, 12.557], [5.505, 4.121, 12.544], [2.486, 4.74, 12.912], [1.653, 7.916, 13.167], [7.992, 2.687, 13.354], [4.253, 7.584, 14.126], [3.691, 2.083, 14.746], [0.012, 5.472, 14.578], [6.767, 8.195, 14.959], [5.514, 5.111, 15.112], [1.054, 1.014, 15.755], [2.657, 4.579, 15.899], [5.408, 2.255, 17.022], [8.118, 3.598, 16.703], [0.78, 6.628, 16.952], [3.781, 7.745, 16.745], [6.402, 6.436, 18.154], [7.851, 0.866, 18.293], [2.447, 2.115, 18.096], [3.882, 4.932, 18.363], [2.273, 7.643, 19.633], [4.991, 0.682, 19.572], [6.466, 3.541, 19.485], [1.032, 4.896, 19.603], [3.652, 3.255, 20.873], [4.737, 6.102, 21.123], [7.682, 7.538, 20.79], [0.949, 2.1, 20.964]]}}], "notes_on_the_results": {"why_null": "Values of interface_energy_J_per_m2 and interface_energy_with_no_reservoir_J_per_m2 that aren't known to be sound are left out.", "notes": ["at electron barriers under 0.17 eV the Fermi level is inside r²SCAN's own conduction band, whose electrons may hold the barrier up", "in its cell the two crystals have mixed, so the interface isn't abrupt: the barrier there is that of the mixed layer found, and not of the contact's own crystal and face, and the interface energy includes the heat of that reaction, as far as this thin cell and short search let it go", "the search could add or remove atoms at the chemical potentials given, as if from a reservoir", "along (001) this ordered alloy is a stack of pure planes, and the search tried only three of each face's four endings, so which parent compound's layer meets the contact, and a surplus of up to a plane, may come from that limit or from only a slight preference", "the calculated gap is 0.2 to 0.4 eV narrower than the measured one"]}, "run_times": ["structure search with the learned potential PET-MAD (109 atoms): 309 s on 16 vCPUs (Intel Xeon).", "r²SCAN relaxation of a contact's cell in our DFT code (109 atoms): 104 s on 16 vCPUs (Intel Xeon).", "r²SCAN single point of a contact's cell in our DFT code (109 atoms): 54 s on 32 vCPUs (AMD EPYC).", "r²SCAN single point of the bulk semiconductor in our DFT code (4 atoms): 7 s on 16 vCPUs (Intel Xeon).", "r²SCAN single points of the bulk references in our DFT code, 5 runs (1 to 8 atoms): 4 to 16 s each on 8 vCPUs (AMD EPYC, Intel Xeon).", "r²SCAN single points of the bulk references in our DFT code (2 atoms): 3 s on 16 vCPUs (AMD EPYC)."]}